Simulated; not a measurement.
{"formula": "CuGaTeSe", "space_group": "Cc", "property": "surface energy and band edges", "of": {"face": "(0 1 0)", "termination": "GaTeSe, with Cu at 0.14 Å beneath it as cut"}, "method": {"name": "r²SCAN+rVV10 on a slab, with HSE06 for the band edges that are marked so", "program": "dft", "known_error": "In our tests on ten faces, ionisation energies were on average 0.4 eV off in HSE06 and 0.8 in r²SCAN, and up to 1.1 and 1.7 too low (MgO), and seven faces' affinities 0.3 and 0.4 eV off on average, and up to 0.9 and 1.2; the surface energy is untested."}, "notes": ["The cut breaks 4.2 Cu–Te (2.55 Å) and 4.2 Ga–Se (2.45 Å) bonds per nm², for the two new faces together.", "The slab is bare and stoichiometric. A learned potential (PET-OMat) chose its cut and starting positions, from which r²SCAN+rVV10 relaxed it, with its middle held. A reconstruction may have been missed.", "The values leave out spin–orbit coupling.", "The remaining notes are on the crystal's structure and ground state.", "r²SCAN+rVV10 puts Cu's and Ag's filled d levels too high, so such a compound's gap is typically 0.6 to 1.1 eV too narrow, and can close."], "structure": {"cell": {"a": 8.189, "b": 8.187, "c": 7.026, "beta": 125.01}, "sites": [["Cu", "4a", 0, 0.138, 0], ["Ga", "4a", 0.0242, 0.3854, 0.4995], ["Te", "4a", 0.1337, 0.1195, 0.7503], ["Se", "4a", 0.1417, 0.3725, 0.2492]], "relaxed_in": "r²SCAN+rVV10", "starting_structure": "a calculated one from the Open Quantum Materials Database", "slab": {"atoms": 40, "thickness_A": 20.5, "surface_cell": {"a": 7.03, "b": 7.1, "gamma": 109.1}}}, "values": {"surface_energy_J_per_m2": 0.52, "ionisation_energy_eV": 4.91, "electron_affinity_eV": 4.24, "ionisation_energy_hse06_eV": 5.35, "electron_affinity_hse06_eV": 3.99, "gap_at_face_eV": 0.67, "tensile_surface_stress_averaged_over_directions_N_per_m": 0.6, "outer_atoms_move_out_from_slab_middle_A": {"Se": 0.32, "Te": 0.08, "Ga": -0.62}}, "ground_state": {"method": "r²SCAN+rVV10", "program": "dft", "energy_above_hull_meV_per_atom": 14, "magnetic_order": "none"}, "notes_on_the_results": {"notes": ["Another cut of this face gives 0.53 J/m²."]}, "run_times": {"this_property": ["The learned potential PET-OMat, first guess at the structure, which DFT may not use (8 atoms): 10 s on 4 vCPUs (AMD EPYC).", "The learned potential PET-OMat, screening and relaxations of candidate slabs, 3 runs (at most 128 atoms): from 51 s (1 face) to 5.8 min (14 faces) on 16 vCPUs (AMD EPYC), summing to 7.6 min.", "r²SCAN+rVV10 relaxation in a fixed cell, 12 runs (16 k-points, cell with vacuum): from 43 s (24 atoms, 5 steps) to 84 s (40 atoms, 7 steps) on 16 vCPUs (AMD EPYC), summing to 11 min.", "r²SCAN+rVV10 single point, 20 runs (cell with vacuum): from 17 s (24 atoms, 9 k-points) to 55 s (32 atoms, 20 k-points) on 16 vCPUs (AMD EPYC), summing to 12 min.", "r²SCAN+rVV10 single point, 5 runs: from 30 s (8 atoms, 140 k-points) to 60 s (24 atoms, 9 k-points, cell with vacuum) on 4 vCPUs (AMD EPYC), summing to 3.6 min.", "r²SCAN+rVV10 single point with band energies, 6 runs (cell with vacuum): from 61 s (32 atoms, 20 k-points, bands at 29 k-points) to 1.7 min (40 atoms, 16 k-points, bands at 20 k-points) on 16 vCPUs (AMD EPYC), summing to 8.0 min.", "r²SCAN+rVV10 single point with band energies, 2 runs (8 atoms, bands at 1 k-point): 14 s (75 k-points) and 18 s (100 k-points) on 4 vCPUs (AMD EPYC).", "HSE06 single point with band energies (8 atoms, 75 k-points, bands at 2 k-points): 36 s on 16 vCPUs (AMD EPYC).", "HSE06 single point, 6 runs (24 atoms, 9 k-points, cell with vacuum): 8.0 to 16 min each on 16 vCPUs (AMD EPYC), summing to 66 min.", "Together these used 28 vCPU-hours.", "These runs were for 6 cuts of its faces together."]}}